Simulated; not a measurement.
{"step": "Cu(acac)2* → Cu(CH3C(O)CHC(CH2)O)(acac)* + H*", "abbreviations": {"acac": "acetylacetonate, C5H7O2"}, "face": "θ-CuAl₂(101)", "about": "Part of a network of reactions for the thermal atomic layer deposition of CuAl2 on itself. The slab was cut from the crystal at rev-vdW-DF2's lattice (a = 6.044, c = 4.870 Å), and is 6.3 Å thick, with its lowest 42% of atoms held and Al and Cu outermost. In rev-vdW-DF2 its surface energy is 20% above that of the lowest face that was tried, (001), at chemical potentials midway between those of the film's equilibria with its two neighbouring solids. In rev-vdW-DF2's tests of this slab with Cl, CO and an adatom, a finer k-mesh than the energies' moved an energy of adsorption by up to 0.03 eV (2.5%), a wider cell (where the site was the same) by 0.01 eV (1.1%), and more held layers by 0.11 eV (10.4%), where the percentages are of those energies' mean size. By rev-vdW-DF2's static energies this ending would take up more Al even at the film's Al-poor limit, so a lone fragment here binds to a face that would probably be partly covered. The film is taken to be this form of the crystal, though it may grow in another, or be amorphous.", "method": "Plane-wave PAW DFT in our DFT code. rev-vdW-DF2 made the structures and vibrations, from starts that learned potentials proposed, and r²SCAN+rVV10, optB88-vdW and RPBE are single points on those structures. optB88-vdW is close kin to rev-vdW-DF2, so their agreement shows little, and RPBE has no dispersion, so it binds large fragments too weakly. A star marks what is adsorbed. Each fragment is alone in its cell on a clean face, where a film that grows is crowded and rough. Energies are electronic, with no zero-point energy unless they say so. The slab is Al64Cu32, with its lowest 40 atoms held, in a cell of 1.88 nm² by 25 Å, with a dipole correction. Its k-mesh is 2×2 shifted for structures and 2×2 shifted for energies, which are extrapolated from a Gaussian smearing of 0.2 eV. Each energy had a search for lower electronic states. rev-vdW-DF2's also tested for a magnet, and the other methods have spin only where it found one. Wavenumbers are with the slab held still, so by the reduced mass the stretch of a bond to one of its atoms is too low, by up to about half where that atom is much the lighter. Reactants and products are each at their lowest found, and apart, from runs that aren't among those timed here. For a metal complex that any cycle doses, a whole silane, H2, O2, O3 and N2O, that is only among the forms in which it lands from the gas. Free molecules and solids were relaxed in rev-vdW-DF2 too, in cells and meshes of their own, and each method has one cutoff for them and the slab. Atoms count as bonded within 1.22 times the sum of their covalent radii plus 0.1 Å, and hollows of different stacking aren't told apart.", "search": "The learned potential PET-MAD began 18 scans and 40 guesses with the bonds half made, and refined the lowest, which it also tried at 24 other places. Another learned potential climbed from 32 copies of the lowest tops. DFT tried 1 of the lowest paths, and a lower one may exist. Moves between sites and conformers are taken to be faster than the step. One calculator jumped between all these structures, which is the likely cause of any warning on its trajectory's energy.", "known_errors": ["Against 15 barriers of small molecules on Ru, Rh, Ir and NiAl, derived from measurements (three are those of functionals that match molecular beams, one of them RPBE), the mean absolute error was 0.41 eV (46% of the mean size) in rev-vdW-DF2, 0.50 (55%) in r²SCAN+rVV10, 0.35 (39%) in optB88-vdW and 0.16 (18%) in RPBE. On average rev-vdW-DF2 put the 7 from the gas 0.56 eV (77%) too low, the 5 splittings on the surface 0.29 eV (31%) too low and the 3 recombinations 0.28 eV (22%) too high. In rev-vdW-DF2, 29 differences between them of over 0.2 eV (0.87 on average) were 58% off, and 86% had the right sign. So rev-vdW-DF2 missed our pass mark (0.2 eV and 25%, with differences under 50% off and 85% right in sign). RPBE met it. Trends between faces are barely tested. No measured case had a halogen, a precursor or a large ligand, or was on Mo or a silicide.", "In all 26 whole reactions that were checked against tabulated enthalpies (of metal halides, carbonyls and RuO₄), all four methods put the way from the gaseous precursor to the film too far uphill, by a mean 1.6 to 1.9 eV a molecule (47% to 57% of the mean size). Their spread doesn't show this error, and how it's shared among the steps is unknown.", "A random 162 steps were searched again on PET-MAD alone, about three times as hard and from another seed. In rev-vdW-DF2 its top was over 0.1 eV lower (about 14% of a typical barrier) in 24, and that much higher in 11. Only 10 of the lower ones were converged saddles that lead to the products, and those were at most 0.5 eV lower.", "As a test of the program alone, VASP made r²SCAN+rVV10 single points on the same structures for 1099 steps of smaller fragments without spin. Its barriers differed from our DFT code's by a mean 0.004 eV (0.6% of their mean size), and by at most 0.03."], "outcome": "The top is a saddle that was converged on DFT's forces, with a negative curvature along its mode. DFT relaxations from its two sides gave the structures before and after it. Those could stop at 0.05 eV/Å, so either may be a shelf and no true minimum.", "top_above_the_reactants_eV": {"rev-vdW-DF2": 0.77, "r²SCAN+rVV10": 0.74, "optB88-vdW": 0.79, "RPBE": 1.01, "range": "0.27 eV, 33% of their mean size (0.05 eV without RPBE)"}, "top_above_the_free_molecule_eV": {"rev-vdW-DF2": -3.71, "r²SCAN+rVV10": -3.87, "optB88-vdW": -3.95, "RPBE": -1.14, "range": "2.81 eV, 89% of their mean size (0.24 eV without RPBE)", "signs": "agree"}, "reaction_energy_eV": {"rev-vdW-DF2": 0.23, "r²SCAN+rVV10": 0.02, "optB88-vdW": 0.28, "RPBE": 0.52, "range": "0.50 eV, 190% of their mean size (0.26 eV without RPBE)", "signs": "too near zero to tell"}, "rates": {"about": "By transition-state theory, at kT/h over the highest in free energy of the top and the two sides, with no tunnelling, diffusion or count of equivalent paths. Where two fragments meet, a constant is per site, and is to be multiplied by both coverages. The adsorbate's atoms vibrate harmonically on a rigid slab, with imaginary modes and those under 50 cm⁻¹ raised to that, which understates the entropy of what is loosely bound.", "°C": [200, 300, 400], "forward": {"rev-vdW-DF2_zero_point_change_to_the_top_eV": -0.16, "rev-vdW-DF2_prefactor_over_the_top_at_300_°C_per_s": "4.0e+11", "log10_rate_constant_per_s": {"rev-vdW-DF2": [5.1, 6.2, 7.0], "r²SCAN+rVV10": [5.3, 6.4, 7.2], "optB88-vdW": [4.8, 6.0, 6.9], "RPBE": [2.4, 4.1, 5.2], "range": [2.9, 2.3, 2.0], "range_without_RPBE": [0.5, 0.4, 0.3]}}, "backward": {"rev-vdW-DF2_zero_point_change_to_the_top_eV": -0.04, "rev-vdW-DF2_prefactor_over_the_top_at_300_°C_per_s": "9.8e+12", "log10_rate_constant_per_s": {"rev-vdW-DF2": [7.6, 8.6, 9.3], "r²SCAN+rVV10": [5.6, 7.0, 7.9], "optB88-vdW": [7.9, 8.9, 9.5], "RPBE": [8.1, 9.0, 9.6], "range": [2.5, 2.0, 1.7], "range_without_RPBE": [2.3, 1.9, 1.6]}}, "from_the_gas": {"about": "Of an ideal gas that is trapped at every collision, and then either leaves or takes this step, on 15 sites a nm².", "collisions_per_site_and_s_at_10_Pa": [5000.0, 4500.0, 4200.0], "log10_chance_per_collision": {"rev-vdW-DF2": [0.0, 0.0, 0.0], "r²SCAN+rVV10": [0.0, 0.0, 0.0], "optB88-vdW": [0.0, 0.0, 0.0], "RPBE": [0.0, 0.0, 0.0], "range": [0.0, 0.0, 0.0], "range_without_RPBE": [0.0, 0.0, 0.0]}}}, "in_rev-vdW-DF2": {"apart": {"Cu(acac)2*": "Cu to 2 Al and 1 Cu; O to 1 Al (×4)", "Cu(CH3C(O)CHC(CH2)O)(acac)*": "Cu to 2 Al and 1 Cu; C to 1 Cu; O to 1 Al (×4)", "H*": "H to 1 Al and 1 Cu"}, "along_the_path": {"before": {"eV_against_the_top_on_the_structures_mesh": -0.78, "parting_C25–H27_Å": 1.11, "bonded": "Cu to 2 Al and 1 Cu; O to 1 Al (×4)"}, "top": {"eV_against_the_top_on_the_structures_mesh": 0.0, "parting_C25–H27_Å": 1.75, "bonded": "Cu to 2 Al and 1 Cu; O to 1 Al (×4); H to 1 Cu"}, "after": {"eV_against_the_top_on_the_structures_mesh": -0.19, "parting_C25–H27_Å": 2.75, "bonded": "Cu to 2 Al and 1 Cu; O to 1 Al (×4); H to 1 Al and 1 Cu"}}, "at_the_top": {"bonds_to_the_slab_Å": {"Cu1–Al(s)": [2.46, 2.47], "Cu1–Cu(s)": [2.49], "O7–Al(s)": [1.85], "O15–Al(s)": [1.93], "O21–Al(s)": [1.85], "H27–Cu(s)": [1.64], "O29–Al(s)": [1.81]}, "own_bonds_Å": {"C2–C6": 1.49, "C6–O7": 1.29, "C6–C8": 1.41, "C8–C10": 1.39, "C10–C11": 1.49, "Cu1–O15": 2.19, "C10–O15": 1.31, "C16–C20": 1.5, "C20–O21": 1.32, "Cu1–C22": 2.23, "C20–C22": 1.4, "C22–C24": 1.46, "C24–C25": 1.39, "C24–O29": 1.33}, "bader_charge_e": -2.78, "bader_charges_e": {"Cu1": -0.17, "C2": 0.01, "C6": 0.75, "O7": -1.32, "C8": -0.04, "C10": 0.66, "C11": 0.01, "O15": -1.29, "C16": 0.02, "C20": 0.64, "O21": -1.33, "C22": -0.13, "C24": 0.63, "C25": -0.08, "O29": -1.35}, "work_function_eV": {"clean": 4.58, "with_it": 3.62}, "d_band_centre_of_the_bonded_atoms_when_clean_eV": -3.3, "largest_move_of_a_slab_atom_Å": 0.75, "wavenumbers_cm-1": "654i 44 58 68 73 83 94 104 122 129 132 142 151 155 160 164 174 191 201 225 227 256 264 269 305 392 408 436 460 504 508 550 555 584 622 661 668 708 729 782 807 890 898 924 934 943 991 993 998 1003 1004 1007 1010 1116 1165 1170 1271 1280 1333 1341 1343 1349 1350 1358 1401 1407 1409 1412 1415 1421 1467 1473 1515 1532 2910 2915 2930 2972 2981 2982 3033 3050 3052 3053 3061 3119 3147", "structure_Å": "Cu1 0.00 0.00 1.07; C2 6.08 -0.43 3.30; H3 6.83 -0.90 2.63; H4 6.38 0.62 3.40; H5 6.09 -0.92 4.28; C6 4.74 -0.50 2.64; O7 4.65 0.10 1.50; C8 3.68 -1.22 3.21; H9 3.87 -1.77 4.13; C10 2.39 -1.25 2.69; C11 1.31 -2.07 3.31; H12 0.39 -1.47 3.44; H13 1.61 -2.50 4.27; H14 1.05 -2.89 2.61; O15 2.04 -0.58 1.61; C16 -2.68 0.75 3.10; H17 -3.36 0.24 2.39; H18 -2.21 0.00 3.75; H19 -3.31 1.41 3.72; C20 -1.68 1.58 2.37; O21 -2.19 2.38 1.45; C22 -0.31 1.53 2.66; H23 -0.02 0.92 3.52; C24 0.62 2.60 2.31; C25 1.94 2.58 2.74; H26 2.26 1.82 3.45; H27 2.65 2.07 1.22; H28 2.52 3.50 2.68; O29 0.21 3.56 1.48; Al(s) 0.79 1.17 -0.96; Cu(s) -1.83 0.75 -0.44; Al(s) -1.45 -1.66 -0.03; Al(s) 3.25 0.15 0.29; Al(s) -1.23 3.54 0.38; Cu(s) 2.91 2.49 -0.33"}}, "notes": ["Whatever has over nine atoms other than H is in a wider cell than the rest. Each energy is taken against its own cell's clean slab."], "doubts": ["Some of these results are doubtful; see the notes after them."], "notes_on_the_results": {"doubts": ["On PET-MAD the molecule broke as it landed in 44 of 112 tries, so it probably also has a faster way to split than this one."]}, "run_times": ["a search for a fragment's poses with the learned potential PET-MAD (125 atoms): 2,151 s on 16 vCPUs (Intel Xeon).", "a search for a step's saddles with the learned potential PET-MAD (125 atoms): 2,468 s on 16 vCPUs (AMD EPYC).", "rev-vdW-DF2 search for a saddle and its ends in our DFT code, with the learned potential PET-MAD choosing the steps, 2 runs (125 atoms): 441 to 1,279 s each on 16 vCPUs (AMD EPYC, Intel Xeon).", "rev-vdW-DF2 relaxation of a slab in our DFT code (96 atoms): 142 s on 16 vCPUs (Intel Xeon).", "rev-vdW-DF2 single point on a slab in our DFT code, with a search for lower electronic states, 3 runs (96 to 125 atoms): 40 to 378 s each on 16 vCPUs (Intel Xeon).", "r²SCAN+rVV10 single point on a slab in our DFT code, with a search for lower electronic states, 2 runs (96 to 125 atoms): 136 to 280 s each on 16 vCPUs (Intel Xeon).", "optB88-vdW single point on a slab in our DFT code, with a search for lower electronic states, 2 runs (96 to 125 atoms): 31 to 189 s each on 16 vCPUs (AMD EPYC, Intel Xeon).", "RPBE single point on a slab in our DFT code, with a search for lower electronic states, 2 runs (96 to 125 atoms): 27 to 49 s each on 16 vCPUs (AMD EPYC, Intel Xeon).", "searches for saddles and their ends with a learned potential, and not DFT (125 atoms): 75 s on one shared H100.", "rev-vdW-DF2 force constants of an adsorbate by finite differences in our DFT code, 5 runs (125 atoms): 801 to 2,990 s each on 16 vCPUs (AMD EPYC, Intel Xeon)."]}